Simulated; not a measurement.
{"formula": "La4GeS2", "space_group": "Cmcm", "property": "Bader charges", "method": {"name": "r²SCAN+rVV10, with Bader's analysis of the density", "program": "our DFT code", "known_error": "In our tests on over 100 crystals, our DFT code's and VASP's mean charges of an element differed by 0.01 e in the median, and by about 0.3 e at most, in perchlorates, where our DFT code's match a calculation with all the electrons."}, "notes": ["Sites are numbered by element in the order of the structure's list, and are given only where an element's atoms differ by 0.05 e or more.", "A Bader charge is not an oxidation state: in a salt it's usually smaller, and in an alloy it also counts how the atoms share the space.", "Our own script averages the atoms' charges, and gives any maximum of the density on a bond between two like atoms of a non-metal or metalloid to those atoms.", "Electrons between the atoms, as in an electride, count as an atom's unless the density has a maximum there."], "caution": "The crystal's structure or ground state is in some doubt; see the notes after the results.", "structure": {"cell": {"a": 4.229, "b": 13.515, "c": 14.012}, "sites": [["La", "4a", 0, 0, 0], ["La", "4c", 0, 0.4467, 0.25], ["La", "8f", 0, 0.2735, 0.622], ["Ge", "4c", 0, 0.1085, 0.25], ["S", "8f", 0, 0.3643, 0.0615]], "relaxed_in": "r²SCAN+rVV10", "starting_structure": "a calculated one from the Alexandria database"}, "values": {"mean_charges_e": {"La": 1.3, "Ge": -1.99, "S": -1.6}, "charges_of_unlike_sites_e": {"La1": 1.4, "La2": 1.24, "La3": 1.28}, "mean_basin_volumes_Å3": {"La": 26.6, "Ge": 38.5, "S": 27.8}}, "ground_state": {"method": "r²SCAN+rVV10", "program": "our DFT code", "energy_above_hull_meV_per_atom": 56, "magnetic_order": "ferromagnetic", "kind_of_order_is_decided_in_this_method": false}, "notes_on_the_results": {"notes": ["The remaining notes are on the crystal's structure and ground state.", "The magnetic order is undecided, since a rougher run with opposed spins, which are slight within the atomic spheres, ended near or below parallel spins and wasn't followed up. DFT often gives a metal weak moments that the real one lacks, so this one's may not be real."]}, "run_times": {"this_property": ["Our DFT code, r²SCAN+rVV10 single point with Bader charges, 2 runs (14 atoms, 240 k-points, spin-polarised): 80 to 90 s each on 16 vCPUs (AMD EPYC)."]}}